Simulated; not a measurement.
{"formula": "Ac2CoFeO6", "space_group": "P4/mmm", "property": "orbital make-up of the electronic states", "method": {"name": "r²SCAN+U (U = 2.3 eV on Co and 2.5 eV on Fe), with Löwdin's projections of the states", "program": "our DFT code", "known_error": "In our tests on eleven compounds of Cr to Ni, VASP's U, which acts on other orbitals than our DFT code's, gave the d states 1 to 9 points more of the valence edge, in one made the lowest empty state another band's, and moved the d states' centre up by up to 0.4 eV and the anion's p down by up to 0.6 in the five where those were compared, while another choice of orbitals often changes a share by 10 to 60% of itself."}, "notes": ["Our DFT code projects the states on free atoms' orbitals, made orthogonal by Löwdin's method, and our own script averages over energy, so counts and shares are approximate.", "A shell's centre is the mean energy of the middle 80% of its filled states, over all its element's atoms, and its marks are the means around their 10% and 90% points. Its count includes its share of the bonds, so a formally empty shell has one too.", "What a shell has below the lowest energy that is counted, as in the 2s bands of N, O and F, is left out, so its count can be short.", "Energies are from the valence-band top, and states are counted down to −12 eV. A shell may have gaps between its marks, so its centre is a mean and needn't be a level. Weight in a distant band can pull a mark far out, and the centre too.", "The U lowers the filled states of the shell that it acts on and raises the empty ones, so these figures depend on its size.", "The shares of the highest filled and the lowest empty state are means over any states that are degenerate with them. Those within 0.3 eV can differ, since a flatter band nearby can outweigh that state.", "The rest of the states lies in shells that aren't named, such as most elements' outer s, or in no orbital, as between the atoms. Most metals' empty p shells aren't projected on, so their neighbours' counts and shares take in part of that weight.", "The d shell of Ac is wide enough to take in part of the neighbours' states, so its weight in the filled states can be too high.", "The f shell of Ac is empty in the free atom, so its count is mixed in from other states, and its weight in the filled states depends much on the projection.", "The values leave out spin–orbit coupling.", "The remaining notes are on the crystal's structure and ground state.", "In our tests on oxides, the gap in r²SCAN with a U missed measured ones by 0.5 eV on average, and was about as often too wide as too narrow.", "r²SCAN+U can choose the wrong magnetic order, or give one to a crystal that really has none."], "structure": {"cell": {"a": 5.541, "c": 3.939}, "sites": [["Co", "1a", 0, 0, 0], ["Fe", "1c", 0.5, 0.5, 0], ["Ac", "2e", 0, 0.5, 0.5], ["O", "1b", 0, 0, 0.5], ["O", "1d", 0.5, 0.5, 0.5], ["O", "4j", 0.2457, 0.2457, 0]], "relaxed_in": "r²SCAN+U (U = 2.3 eV on Co and 2.5 eV on Fe)", "starting_structure": "a calculated one from the Alexandria database"}, "values": {"filled_shells": {"Co 3d": {"electrons_per_atom": 7.1, "centre_eV": -2.66, "lower_mark_eV": -4.8, "upper_mark_eV": -0.6}, "Fe 3d": {"electrons_per_atom": 5.6, "centre_eV": -5.76, "lower_mark_eV": -7.0, "upper_mark_eV": -1.8}, "Ac 6d": {"electrons_per_atom": 1.0, "centre_eV": -3.07, "lower_mark_eV": -5.2, "upper_mark_eV": -1.1}, "Ac 5f": {"electrons_per_atom": 0.4, "centre_eV": -2.73, "lower_mark_eV": -5.5, "upper_mark_eV": -0.9}, "O 2p": {"electrons_per_atom": 4.9, "centre_eV": -2.63, "lower_mark_eV": -5.2, "upper_mark_eV": -0.8}}, "shares_within_0.3_eV_of_the_valence_band_top_percent": {"O 2p": 76, "Fe 3d": 13, "Co 3d": 8, "Ac 6d": 1, "the rest": 3}, "shares_within_0.3_eV_of_the_conduction_band_bottom_percent": {"Co 3d": 74, "Fe 3d": 10, "O 2p": 10, "Ac 6d": 1, "the rest": 6}, "shares_of_the_highest_filled_state_percent": {"O 2p": 79, "Fe 3d": 13, "Co 3d": 4, "Ac 6d": 1, "the rest": 2}, "shares_of_the_lowest_empty_state_percent": {"Co 3d": 83, "O 2p": 8, "Fe 3d": 2, "Ac 6d": 1, "the rest": 6}}, "ground_state": {"method": "r²SCAN+U", "program": "our DFT code", "energy_above_hull_meV_per_atom": 8, "magnetic_order": "antiferromagnetic"}, "notes_on_the_results": {"notes": ["The remaining notes are on the crystal's structure and ground state.", "The crystal lies 8 meV per atom above another structure of this formula, one from our own calculations in space group C2/m."]}, "run_times": {"this_property": ["Our DFT code, r²SCAN+U single point with density of states (20 atoms, 100 k-points, 700-point k-mesh for the density of states, spin-polarised): 2.0 min on 16 vCPUs (Intel Xeon)."]}}